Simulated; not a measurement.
{"formula": "C6H18Cl4N2Pt", "space_group": "P2_1/c", "property": "band gap under pressure", "method": {"name": "r²SCAN+rVV10, from cells of slightly less and more volume with the shape and atoms relaxed, at 0 K", "program": "dft", "known_error": "In our tests of r²SCAN on nine mostly stiff crystals without moments, the gap's dE/d ln V was on average 1.0 eV from the measured one and its dE/dP 7 meV per GPa, though a soft crystal's error per GPa can be many times that."}, "notes": ["Its molecules, chains or layers are only weakly bound to one another, so the modulus, and any slope per GPa, is rough.", "The slopes leave out spin–orbit coupling, which can change them.", "The remaining notes are on the crystal's structure and ground state.", "In a crystal of molecules, the gap in r²SCAN+rVV10 was typically 35 to 45% narrower than by G₀W₀ in our tests."], "caution": "Some of these results are doubtful; see the notes after them.", "structure": {"cell": {"a": 8.718, "b": 8.694, "c": 8.236, "beta": 94.7}, "sites": [["N", "4e", 0.1299, 0.0176, 0.7999], ["H", "4e", 0.0882, 0.1136, 0.7391], ["H", "4e", 0.0949, 0.5736, 0.227], ["H", "4e", 0.3147, 0.5336, 0.0568], ["H", "4e", 0.3008, 0.1666, 0.5938], ["H", "4e", 0.3469, 0.6514, 0.4981], ["H", "4e", 0.3275, 0.7223, 0.2958], ["H", "4e", 0.3356, 0.1177, 0.8944], ["H", "4e", 0.4758, 0.068, 0.6473], ["H", "4e", 0.496, 0.6214, 0.3672], ["Pt", "2a", 0, 0, 0], ["C", "4e", 0.3021, 0.0236, 0.8111], ["C", "4e", 0.3506, 0.059, 0.6414], ["C", "4e", 0.3715, 0.6272, 0.3731], ["Cl", "4e", -0.0359, 0.2354, 0.4956], ["Cl", "4e", 0.2045, 0.464, 0.6975]], "relaxed_in": "r²SCAN+rVV10", "starting_structure": "a measured one from the Crystallography Open Database"}, "values": {"gap_slope_with_pressure_meV_per_GPa": -32.5, "gap_slope_with_log_volume_eV": 0.41, "least_direct_gap_slope_with_log_volume_eV": 0.2, "hydrostatic_bulk_modulus_GPa": 12.5}, "ground_state": {"method": "r²SCAN+rVV10", "program": "dft", "energy_above_hull_meV_per_atom": 79, "band_gap_eV": 2.39, "band_gap_with_spin_orbit_eV": 2.34, "magnetic_order": "none"}, "notes_on_the_results": {"notes": ["With 2% less and more volume (steps of 0.02 in ln V), and the shape and atoms relaxed, the pressure changes by +0.27 and −0.23 GPa, which is a bulk modulus of 12.5 GPa. Each 1% of volume changes a by 0.25%, b by 0.45% and c by 0.30%, and the angles too.", "The r²SCAN+rVV10 gap changes by −8 meV when squeezed and by +9 meV when stretched, so dE/d ln V is 0.41 eV and dE/dP is −32.5 meV per GPa.", "The least direct gap changes by −4 meV when squeezed and by +4 meV when stretched, so its dE/d ln V is 0.20 eV and its dE/dP is −16.0 meV per GPa.", "A slope of under 1 eV in the volume is within the method's error, so even its sign is unsure.", "The remaining notes are on the crystal's structure and ground state.", "The crystal's relaxation moved far from the starting structure.", "Its volume ends 6% smaller than in the measured structure from which it began. The calculation leaves out thermal and zero-point expansion."]}, "run_times": {"this_property": ["r²SCAN+rVV10 relaxation in a fixed cell, 9 runs (62 atoms, 72 k-points): from 16 s (3 steps) to 92 s (7 steps) on 16 vCPUs, summing to 7.5 min.", "r²SCAN+rVV10 single point with band energies, 3 runs (62 atoms, 3×3×3 k-mesh, bands at 45 k-points): 29 to 32 s each on 16 vCPUs (Intel Xeon), summing to 91 s.", "Together these used 2.4 vCPU-hours."]}}